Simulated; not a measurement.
{"formula": "MgO", "space_group": "Fm-3m", "property": "sound speeds, the Debye temperature, and rough estimates of the thermal conductivity", "method": {"name": "Christoffel's equation for sound, starting from the crystal as relaxed in revPBE", "program": "dft", "run_in": "revPBE", "by_quantity": ["Debye temperature, longitudinal speed of sound, transverse speed of sound: revPBE, from the elastic constants"], "in_general": "The elastic constants, from strained cells in the ground state's own method, give the speeds and the Debye temperature. Cahill's model gives the conductivity of a glass, and Slack's formula a rough one for the crystal, with no scattering calculated and the anharmonicity guessed from Poisson's ratio. In our test on 51 measured crystals, with r²SCAN's elastic constants, Slack's was typically off by a factor of 2.6, either way. The ground state's own program gives the stresses. Our own scripts fit the elastic constants to them, and apply the published formulas."}, "structure": {"cell": {"a": 4.289}, "sites": [["Mg", "4a", 0, 0, 0], ["O", "4b", 0.5, 0.5, 0.5]], "relaxed_in": "revPBE", "starting_structure": "a measured one from the Crystallography Open Database"}, "values": {"longitudinal_sound_speed_of_a_polycrystal_in_km/s": 9.22, "shear_sound_speed_of_a_polycrystal_in_km/s": 5.72, "Debye_mean_of_the_sound_speeds_in_km/s": 6.27, "highest_sound_speed_in_any_direction_in_km/s": 9.77, "lowest_sound_speed_in_any_direction_in_km/s": 4.88, "acoustic_impedance_of_a_polycrystal_in_MRayl": 31.3, "Debye_temperature_from_the_elastic_constants_in_K": 870, "least_lattice_thermal_conductivity_at_300_K_by_Cahill's_model_in_W/(m_K)": 1.66, "lattice_thermal_conductivity_at_300_K_by_Slack's_formula_in_W/(m_K)": 128.5}, "notes_on_the_results": {"notes": ["Sound, from the elastic constants by the DFT code's revPBE: in a polycrystal 9.22 km/s lengthwise and 5.72 in shear, from a bulk modulus of 141 GPa, a shear modulus of 111 GPa and a density of 3.39 g/cm³. Its acoustic impedance is 31.3 MRayl.", "The three waves' speeds in km/s are 8.55, 6.36 and 6.36 along a. Over all directions they range from 4.88 to 9.77.", "Debye temperature: 870 K, from a mean speed of 6.27 km/s, which is over the single crystal's directions and weights the slowest waves most.", "Cahill's model gives 1.66 W/(m K) at 300 K for the conductivity that its lattice would have as a glass, which is roughly the least that it could have.", "Slack's formula gives 130 W/(m K) at 300 K, for 2 atoms in the primitive cell and a Grüneisen parameter of 1.24, which is only guessed from Poisson's ratio, 0.19. No scattering of phonons was calculated."]}, "run_times": {"this_calculation": ["revPBE relaxation in a fixed cell for the elastic constants, 2 runs (2 atoms, 10×10×10 k-mesh, 1 step): 3 s each on 4 vCPUs (Intel Xeon)."]}}